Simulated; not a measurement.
{"formula": "CsKNpCl6", "space_group": "P-31c", "property": "electric field gradients and quadrupole couplings", "method": {"name": "r²SCAN+U (U = 1 eV on Np)", "program": "dft", "known_error": "In our tests on 74 crystals, none a known magnet or with a U, 83 quadrupole couplings lay typically 10% from the measured ones, but small ones can be far off, and in four salts with nearly degenerate d orbitals Fe's Mössbauer splittings were mostly 1.6 to 3 times too large."}, "notes": ["The gradients are for atoms at rest. Vzz is the tensor's principal value of largest size. A coupling is the size of eQVzz/h, for the isotope's tabulated quadrupole moment Q (Stone, IAEA, INDC(NDS)-0833, 2021).", "Spin–orbit coupling is left out, which can move the gradients at and beside Np. In our tests it moved some heavy elements' by next to nothing, and Bi's in Bi₂Se₃ by over half.", "The gradients are those of the magnetic state, whose order, uneven filling of the orbitals or slight distortion can give a site a gradient or an asymmetry that the structure's symmetry forbids. Where it makes a site's atoms differ, the largest is given. An NQR line leaves out the hyperfine field of that order, which would split it.", "The remaining notes are on the crystal's structure and ground state.", "The ground state's moments on neptunium are the spins alone, without the orbital moments that spin–orbit coupling brings. The real moments on neptunium, and their order, may be quite different, or they may vanish.", "With spin–orbit coupling a gap in r²SCAN+U is usually too narrow, so it needn't be nearer the real one than the gap without.", "r²SCAN+U can choose the wrong magnetic order, or give one to a crystal that really has none."], "caution": "The crystal's structure or ground state is in some doubt; see the notes after the results.", "structure": {"cell": {"a": 8.18, "c": 11.134}, "sites": [["Cs", "2c", "1/3", "2/3", 0.25], ["K", "2b", 0, 0, 0], ["Np", "2d", "2/3", "1/3", 0.25], ["Cl", "12i", 0.0802, 0.3946, 0.6157]], "relaxed_in": "r²SCAN+U (U = 1 eV on Np)", "starting_structure": "a calculated one from the Alexandria database"}, "values": {"sites": {"Cs": {"Vzz_1e21_V_per_m2": 3.57, "asymmetry": 0.0, "isotope": "133Cs", "quadrupole_coupling_size_MHz": 0.296, "highest_NQR_line_MHz": 0.063}, "K": {"Vzz_1e21_V_per_m2": 1.47, "asymmetry": 0.0, "isotope": "39K", "quadrupole_coupling_size_MHz": 2.14, "highest_NQR_line_MHz": 1.07}, "Np": {"Vzz_1e21_V_per_m2": null}, "Cl": {"Vzz_1e21_V_per_m2": 5.39, "asymmetry": 0.36, "Vzz_axis": "towards a neighbouring Np", "isotope": "35Cl", "quadrupole_coupling_size_MHz": 10.6, "highest_NQR_line_MHz": 5.43}}}, "ground_state": {"method": "r²SCAN+U", "program": "dft", "energy_above_hull_meV_per_atom": 42, "magnetic_order": "ferromagnetic", "kind_of_order_is_decided_in_this_method": false}, "notes_on_the_results": {"notes": ["In 10²¹ V/m², Vzz comes out as +2.46 (asymmetry 0.00) at Np. That isn't given as a value, since the f shell may be partly filled, and this calculation can't be relied on for which of its orbitals are filled.", "By Löwdin's projections, Cl's p orbital along the axis of Vzz holds 1.74 electrons, and the two across it 1.85 each on average. These counts move charge from anions to cations, so they compare only between sites with like neighbours, and to about 0.03 electron. In our tests an imbalance of under 0.2 electron followed the gradient poorly.", "The remaining notes are on the crystal's structure and ground state.", "The magnetic order is undecided, since the lowest states are too close to rank with confidence. The spins lie 7.3 Å or more apart and hardly couple, so they would be paramagnetic at all but the lowest temperatures.", "The gap depends on the order: in r²SCAN+U and on the same k-points, another state, with opposed spins and no net moment, has a gap that is 0.10 eV wider.", "The electrons with a U may settle in several states, and this is the lowest that a search found in this cell."]}, "run_times": {"this_property": ["r²SCAN+U single point with electric field gradients (18 atoms, 81 k-points, spin-polarised): 33 s on 16 vCPUs (Intel Xeon).", "r²SCAN+U single point (18 atoms, 81 k-points, spin-polarised): 25 s on 16 vCPUs (AMD EPYC).", "Together these used 15 vCPU-minutes."]}}